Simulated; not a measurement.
{"material": "amorphous Si₅₂Ca₃₀Al₁₈ oxide", "family": "silicate glasses and oxynitrides", "design": {"base": "Si", "second": "Ca", "second_percent": 30, "third": "Al", "third_percent": 18, "fourth": null, "fourth_percent": 0, "nitrogen": 0}, "nominal_atomic_percent": {"Al": 6.9, "Ca": 11.49, "O": 61.69, "Si": 19.92}, "method": "One cell of this glass, which learned potentials quenched from the melt and DFT then relaxed. One cell's values scatter about the glass's. Springs kept the hot anions from pairing. So fast a quench leaves more disorder than a real glass has, and the composition may really crystallise or unmix. VASP then calculated the cells in r²SCAN+rVV10 at one k-point, without spin. A cell counts as relaxed if no force is over 0.15 eV/Å. A learned potential proposes how the ions follow a strain or a field, and directions in which it slides are pinned. That can leave one cell's modulus a fifth too high. The moduli are Voigt's averages, an upper bound. Neighbours are counted within 1.32 times the cation's usual distance to its three nearest anions, and their means are over the cations. The mean bond length averages each kind of bond's median. The formation energy is from the elements' crystals and molecules, whose runs had their own cutoff and k-meshes, with no correction. The electrons' responses are plain r²SCAN's. The spectrum is of independent electrons on a finer mesh, with the empty bands raised by HSE06's shift. Tauc's line is fitted where α is 30,000 to 200,000 per cm, and no gap is given where it ends well below the cells' lowest transitions. The index is at 633 nm, from ε∞ in a finite field, with that spectrum's dispersion.", "check_against_measurements": {"summary": "Against measurements on dense films and bulk glasses of oxides and oxynitrides, this method's mean error, and its root-mean-square error in a change, were: density 1% low and 5% (45 cases); Young's modulus 18% low and 21% (29 cases); index 1% high and 3% (34 cases); dielectric constant κ 3% low and 37% (76 cases); Tauc gap 13% low and 23% (31 cases, and 1 with no value). Over amorphous materials of all sorts, they were 1% high and 2% for 50 bond lengths, and 1% high and 13% for 53 coordination numbers. No formation energy or thermal conductivity was compared.", "properties": {"density": {"bar": "met", "least_change_taken_as_resolved": "12%"}, "Young's modulus": {"bar": "missed, with an error in a change of 21% (23% among films), against a bar of 11% and 64% for predicting no change", "least_change_taken_as_resolved": "26%"}, "refractive index": {"bar": "missed, with an error in a change of 4.1% among films, against a bar of 3.5% and 19% for predicting no change", "least_change_taken_as_resolved": "7%"}, "dielectric constant κ": {"bar": "missed, with an error in a change of 37% (45% among films), against a bar of 15% and 90% for predicting no change", "least_change_taken_as_resolved": "57%"}, "Tauc gap": {"bar": "missed, with an error in a change of 23%, against a bar of 9% and 39% for predicting no change", "least_change_taken_as_resolved": "26%"}, "mean bond length": {"bar": "missed, with an error in a change of 2.7% among films, against a bar of 2% and 22% for predicting no change", "least_change_taken_as_resolved": "4%"}, "mean coordination number": {"bar": "missed, with an error in a change of 13% (15% among films), against a bar of 10% and 69% for predicting no change", "least_change_taken_as_resolved": "17%"}}}, "atoms_in_the_cell": {"Al": 8, "Ca": 11, "O": 63, "Si": 20}, "density_g_per_cm3": 2.631, "youngs_modulus_gpa": 66.631, "mean_coordination": 4.59, "mean_bond_length_angstrom": 1.942, "formation_energy_ev_per_atom": -3.154, "bulk_modulus_gpa": 46.627, "shear_modulus_gpa": 26.403, "failures": [], "structure_from_the_learned_potential": {"cubic_cell_side_angstrom": 11.225, "positions_angstrom": {"Al": [[10.876, 0.401, 8.43], [0.949, 9.037, 3.233], [2.514, 3.933, 9.882], [7.386, 2.605, 5.282], [0.596, 4.673, 0.789], [8.94, 7.46, 9.706], [9.193, 6.548, 0.945], [7.073, 4.973, 0.164]], "Ca": [[2.291, 7.33, 6.105], [10.051, 4.294, 9.604], [5.94, 10.944, 0.468], [10.22, 2.293, 2.904], [5.486, 6.186, 4.287], [5.902, 1.089, 7.844], [2.107, 0.43, 5.579], [10.901, 6.291, 4.032], [5.415, 2.745, 2.758], [4.862, 7.91, 1.132], [6.811, 7.757, 6.975]], "O": [[9.88, 8.071, 11.091], [0.927, 4.478, 10.314], [4.679, 7.724, 5.738], [3.783, 1.231, 7.039], [4.637, 4.121, 4.366], [1.921, 10.433, 3.4], [7.47, 10.861, 7.67], [2.364, 3.034, 8.392], [5.452, 10.133, 5.031], [4.082, 10.01, 1.733], [8.02, 3.72, 10.356], [8.108, 6.36, 10.744], [9.619, 10.742, 5.666], [9.923, 6.563, 8.541], [9.496, 8.176, 6.527], [0.16, 6.337, 6.224], [5.052, 9.532, 7.571], [6.399, 5.671, 6.372], [0.518, 8.778, 1.602], [3.505, 5.323, 9.551], [10.876, 8.811, 4.39], [4.527, 3.818, 7.13], [0.814, 9.303, 10.296], [6.321, 1.478, 10.193], [7.883, 8.528, 8.866], [2.519, 2.983, 5.639], [7.942, 6.272, 4.166], [3.936, 6.482, 2.567], [1.234, 10.86, 8.224], [1.778, 7.562, 3.751], [7.844, 5.347, 1.78], [10.277, 10.687, 0.579], [9.912, 10.161, 8.567], [2.53, 0.93, 1.517], [0.694, 8.24, 7.805], [2.999, 3.157, 0.204], [2.897, 3.074, 2.899], [7.041, 3.147, 6.93], [9.773, 4.457, 3.428], [8.48, 1.536, 0.602], [2.266, 5.246, 4.32], [1.379, 5.741, 1.919], [10.675, 1.45, 7.069], [6.286, 0.407, 2.677], [0.697, 2.996, 1.504], [5.564, 5.929, 11.114], [9.289, 7.513, 2.418], [2.915, 8.788, 8.861], [6.116, 1.44, 5.048], [10.226, 5.229, 0.6], [5.094, 9.362, 10.349], [10.226, 1.286, 9.844], [7.26, 3.721, 3.873], [0.121, 1.176, 4.501], [2.877, 9.568, 5.953], [6.094, 4.866, 8.836], [5.085, 7.265, 8.778], [6.544, 7.887, 2.607], [8.139, 10.702, 10.325], [8.206, 8.859, 4.457], [6.396, 3.342, 0.876], [8.974, 1.982, 5.01], [3.971, 0.629, 3.737]], "Si": [[4.533, 8.811, 8.977], [2.438, 6.272, 2.99], [8.31, 10.118, 8.759], [8.239, 4.873, 3.299], [2.26, 2.523, 1.474], [10.678, 7.292, 7.285], [3.147, 11.015, 2.527], [4.441, 9.302, 6.011], [10.173, 1.06, 5.593], [10.99, 9.224, 0.29], [5.002, 5.824, 9.595], [9.588, 9.22, 5.251], [3.302, 2.749, 7.125], [7.947, 7.726, 3.305], [5.568, 0.243, 4.102], [3.086, 3.818, 4.357], [9.334, 0.452, 10.912], [6.041, 4.404, 7.256], [7.259, 2.453, 11.034], [1.4, 9.366, 8.795]]}}, "structure_relaxed_by_dft": {"cubic_cell_side_angstrom": 11.201, "positions_angstrom": {"Al": [[10.861, 0.422, 8.413], [0.95, 9.011, 3.237], [2.505, 3.92, 9.864], [7.367, 2.603, 5.266], [0.578, 4.664, 0.788], [8.902, 7.458, 9.685], [9.166, 6.548, 0.938], [7.05, 4.973, 0.164]], "Ca": [[2.292, 7.304, 6.1], [10.038, 4.302, 9.575], [5.938, 10.919, 0.461], [10.18, 2.264, 2.873], [5.48, 6.15, 4.267], [5.884, 1.103, 7.833], [2.103, 0.415, 5.553], [10.879, 6.266, 4.026], [5.389, 2.734, 2.747], [4.849, 7.888, 1.132], [6.807, 7.733, 6.938]], "O": [[9.849, 8.068, 11.065], [0.923, 4.466, 10.294], [4.676, 7.695, 5.715], [3.767, 1.19, 7.024], [4.629, 4.089, 4.371], [1.916, 10.411, 3.399], [7.46, 10.875, 7.65], [2.356, 3.01, 8.384], [5.441, 10.099, 4.997], [4.077, 9.976, 1.733], [8.01, 3.723, 10.336], [8.065, 6.369, 10.725], [9.609, 10.731, 5.666], [9.895, 6.556, 8.532], [9.47, 8.165, 6.522], [0.156, 6.318, 6.212], [5.061, 9.505, 7.54], [6.379, 5.648, 6.353], [0.522, 8.74, 1.608], [3.488, 5.309, 9.51], [10.858, 8.788, 4.393], [4.535, 3.759, 7.127], [0.823, 9.287, 10.279], [6.309, 1.48, 10.167], [7.854, 8.527, 8.833], [2.506, 2.961, 5.642], [7.944, 6.267, 4.165], [3.93, 6.443, 2.558], [1.235, 10.848, 8.197], [1.783, 7.542, 3.755], [7.821, 5.349, 1.778], [10.26, 10.668, 0.598], [9.896, 10.158, 8.551], [2.524, 0.923, 1.504], [0.696, 8.228, 7.784], [2.998, 3.163, 0.211], [2.868, 3.057, 2.904], [7.051, 3.139, 6.918], [9.757, 4.437, 3.407], [8.464, 1.542, 0.614], [2.265, 5.232, 4.331], [1.351, 5.715, 1.94], [10.643, 1.478, 7.059], [6.286, 0.407, 2.653], [0.68, 2.987, 1.494], [5.534, 5.919, 11.096], [9.271, 7.513, 2.408], [2.92, 8.778, 8.834], [6.101, 1.437, 5.031], [10.192, 5.23, 0.575], [5.101, 9.344, 10.323], [10.214, 1.291, 9.836], [7.23, 3.725, 3.866], [0.126, 1.183, 4.482], [2.868, 9.534, 5.939], [6.082, 4.851, 8.822], [5.081, 7.246, 8.75], [6.523, 7.873, 2.607], [8.126, 10.681, 10.31], [8.184, 8.858, 4.452], [6.38, 3.345, 0.877], [8.951, 1.981, 4.98], [3.969, 0.632, 3.719]], "Si": [[4.538, 8.794, 8.948], [2.431, 6.248, 2.992], [8.292, 10.114, 8.735], [8.222, 4.864, 3.289], [2.248, 2.515, 1.47], [10.653, 7.277, 7.275], [3.139, 10.989, 2.518], [4.436, 9.275, 5.986], [10.155, 1.075, 5.58], [10.973, 9.202, 0.297], [4.985, 5.811, 9.572], [9.568, 9.209, 5.248], [3.289, 2.712, 7.12], [7.932, 7.724, 3.3], [5.566, 0.237, 4.082], [3.073, 3.794, 4.36], [9.32, 0.455, 10.901], [6.034, 4.382, 7.245], [7.248, 2.457, 11.013], [1.403, 9.354, 8.774]]}}, "run_times": ["melt and quench on the learned potential PET-MAD-S 1.6 (with VASP's single points, to correct its pressure), 6 runs (99 to 102 atoms): 4,414 to 6,978 s each on 4 vCPUs (AMD EPYC, Intel Xeon).", "r²SCAN+rVV10 relaxation in VASP, 6 runs (99 to 102 atoms): 328 to 1,192 s each on 16 vCPUs (AMD EPYC, Intel Xeon).", "r²SCAN response to a field in VASP, 4 runs (99 to 102 atoms): 931 to 1,801 s each on 16 vCPUs (AMD EPYC, Intel Xeon).", "r²SCAN+rVV10 force constants in VASP, 4 runs (99 to 102 atoms): 533 to 1,017 s each on 16 vCPUs (AMD EPYC).", "r²SCAN+rVV10 elastic constants in VASP, 6 runs (99 to 102 atoms): 750 to 1,429 s each on 16 vCPUs (AMD EPYC, Intel Xeon).", "HSE06 levels in VASP, 4 runs (99 to 102 atoms): 139 to 225 s each on 16 vCPUs (AMD EPYC, Intel Xeon).", "r²SCAN optical spectrum in VASP, 4 runs (99 to 102 atoms): 500 to 908 s each on 16 vCPUs (AMD EPYC, Intel Xeon)."]}